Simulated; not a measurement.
{"formula": "Ba3CaZn4", "space_group": "P4/mmm", "property": "plasma frequency and Fermi velocity", "method": {"name": "r²SCAN", "program": "The DFT code and BoltzTraP2 26.3.1", "known_error": "In our tests on 28 metals, its plasma frequencies missed the measured ones by 13% in the median and were mostly too high, most of all in the magnets Fe and FeSn, at 1.7 and 2.6 times the measured."}, "notes": ["BoltzTraP2 interpolated the bands from 546 irreducible k-points. The sums over the Fermi surface are at 300 K, without spin–orbit coupling. The plasma frequency is Drude's, unscreened. All electrons are taken to have one mean free path λ, which isn't calculated. Correlations that make electrons heavier are left out."], "values": {"plasma_frequency_eV": 4.24, "rms_fermi_velocity_1e5_m_per_s": 5.44, "resistivity_times_mean_free_path_1e-16_ohm_m2": 15.6, "lowest_plasma_frequency_eV": 3.68, "highest_plasma_frequency_eV": 4.5, "resistivity_times_mean_free_path_along_best_axis_1e-16_ohm_m2": 13.5, "resistivity_times_mean_free_path_along_worst_axis_1e-16_ohm_m2": 22.9}, "structure": {"cell": {"a": 3.985, "c": 15.78}, "sites": [["Ba", "1a", 0, 0, 0], ["Ba", "2g", 0, 0, 0.2628], ["Ca", "1b", 0, 0, 0.5], ["Zn", "2h", 0.5, 0.5, 0.1295], ["Zn", "2h", 0.5, 0.5, 0.4071]], "relaxed_in": "r²SCAN", "starting_structure": "a calculated one from the Alexandria database"}, "ground_state": {"method": "r²SCAN", "program": "dft", "energy_above_hull_meV_per_atom": 58, "magnetic_order": "none"}, "notes_on_the_results": {"notes": ["The plasma frequency is 4.50 eV in the ab plane and 3.68 along c, with a root mean square of 4.24. On their own k-mesh, these sums have 0.73 states per eV and atom at the Fermi level.", "The resistivity times λ is 13.5 × 10⁻¹⁶ Ω m² in the ab plane and 22.9 along c, with a harmonic mean of 15.6."]}, "run_times": {"this_property": ["r²SCAN single point with band energies (8 atoms, 196 k-points, bands at 44 k-points): 15 s on 4 vCPUs (AMD EPYC).", "r²SCAN single point with band energies, 6 runs (8 atoms, 196 k-points): from 8 s (bands at 98 k-points) to 15 s (bands at 320 k-points) on 16 vCPUs (AMD EPYC), summing to 72 s.", "BoltzTraP2, band interpolation and Boltzmann transport, 4 runs (8 atoms, 10 bands): from 8 s (44 irreducible k-points) to 10 s (546 irreducible k-points) on 4 vCPUs (AMD EPYC), summing to 34 s.", "Together these used 22 vCPU-minutes."]}}